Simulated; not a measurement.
{"formula": "Sn4GeSe5", "space_group": "I4", "property": "Seebeck coefficient against doping and temperature", "of": {"carriers": "holes"}, "method": {"name": "Boltzmann equation at a constant relaxation time, on r²SCAN's bands with spin–orbit coupling and without rVV10", "program": "The DFT code and BoltzTraP2 26.3.1", "known_error": "In our tests on 18 doped crystals with gaps under 1 eV in r²SCAN, it missed 76 measured coefficients by 24 μV/K in the median, and nine in ten by under 100."}, "notes": ["BoltzTraP2 interpolated the bands from 670 k-points that symmetry leaves distinct, and misses further points near the edges by about 6 meV.", "The undoped values hang on the gap, and the coefficient above all on the assumption that electrons and holes have the same relaxation time. At 300 K they hold only for a perfect crystal, since a real one's defects can outnumber so few carriers.", "Each mass is that of one parabolic band with as many holes and the same conductivity or Seebeck coefficient. Those are of the holes alone, and count the undoped crystal's own among them.", "The values without an axis are for grains of all orientations side by side.", "While one sign of carrier conducts, the coefficient depends on how the relaxation time changes with energy, and not on its length. The second set of values has scattering in proportion to the density of states, which in doped crystals missed measurements by more, nearly always falling short, and sometimes had the wrong sign.", "Doping only moves the Fermi level in the static crystal's bands, which is crude at 10²¹ per cm³. Phonon drag and polarons are left out, and whether the crystal can be so doped or so heated isn't calculated.", "The remaining notes are on the crystal's structure and ground state.", "With spin–orbit coupling a gap in r²SCAN+rVV10 is usually too narrow, so it needn't be nearer the real one than the gap without."], "caution": "Some of these results are doubtful; see the notes after them.", "values": {"net_doping_per_cm3": [1e+18, 1e+19, 1e+20, 1e+21], "seebeck_coefficient_microvolt_per_K": {"300 K": [421, 239, 101, 40], "600 K": [27, 270, 193, 76], "900 K": [9, 83, 233, 105]}, "seebeck_coefficient_with_scattering_by_density_of_states_microvolt_per_K": {"300 K": [361, 182, 33, 18], "600 K": [-9, 184, 97, 31], "900 K": [-40, 9, 126, 47]}, "seebeck_coefficient_by_axis_microvolt_per_K": {"a": {"300 K": [426, 244, 103, 39], "600 K": [45, 278, 194, 73], "900 K": [29, 102, 235, 102]}, "c": {"300 K": [404, 224, 94, 47], "600 K": [-34, 238, 186, 86], "900 K": [-56, 20, 226, 118]}}, "conductivity_over_relaxation_time_1e18_per_ohm_m_s": {"300 K": [0.18, 1.7, 14, 110], "600 K": [1.0, 1.7, 13, 100], "900 K": [4.3, 4.4, 12, 95]}, "conductivity_over_relaxation_time_by_axis_1e18_per_ohm_m_s": {"a": {"300 K": [0.2, 1.9, 16, 130], "600 K": [1.2, 2.0, 16, 120], "900 K": [4.9, 5.1, 15, 110]}, "c": {"300 K": [0.12, 1.1, 8.2, 62], "600 K": [0.71, 1.1, 7.6, 60], "900 K": [3.1, 3.0, 7.3, 58]}}, "undoped_seebeck_coefficient_microvolt_per_K": {"300 K": -70, "600 K": -27, "900 K": 0}, "undoped_seebeck_coefficient_with_scattering_by_density_of_states_microvolt_per_K": {"300 K": -10, "600 K": -51, "900 K": -45}, "undoped_seebeck_coefficient_by_axis_microvolt_per_K": {"a": {"300 K": -61, "600 K": -8, "900 K": 21}, "c": {"300 K": -96, "600 K": -86, "900 K": -65}}, "undoped_conductivity_over_relaxation_time_1e18_per_ohm_m_s": {"300 K": 0.029, "600 K": 1.0, "900 K": 4.3}, "undoped_conductivity_over_relaxation_time_by_axis_1e18_per_ohm_m_s": {"a": {"300 K": 0.033, "600 K": 1.2, "900 K": 4.9}, "c": {"300 K": 0.021, "600 K": 0.73, "900 K": 3.1}}, "undoped_carriers_of_each_sign_per_cm3": {"300 K": 7.4e+16, "600 K": 3.2e+18, "900 K": 1.7e+19}, "fermi_level_below_the_valence_band_top_eV": {"300 K": [-0.07, 0.0, 0.1, 0.32], "600 K": [-0.13, -0.07, 0.07, 0.31], "900 K": [-0.14, -0.12, 0.02, 0.29]}, "conductivity_mass_in_electron_masses": {"300 K": [0.16, 0.17, 0.21, 0.26], "600 K": [0.2, 0.2, 0.22, 0.28], "900 K": [0.23, 0.23, 0.24, 0.3]}, "seebeck_mass_in_electron_masses": {"300 K": [0.61, 0.62, 0.79, 1.3], "600 K": [0.82, 0.83, 0.98, 1.3], "900 K": [1.0, 1.0, 1.1, 1.3]}, "highest_power_factor_over_relaxation_time_1e10_W_per_m_K2_s": {"300 K": 24, "600 K": 68, "900 K": 110}, "doping_at_that_power_factor_per_cm3": {"300 K": 5e+20, "600 K": 5e+20, "900 K": 6e+20}, "seebeck_coefficient_at_that_power_factor_microvolt_per_K": {"300 K": 65, "600 K": 112, "900 K": 138}, "with_a_coefficient_of_at_least_100_microvolt_per_K": {"highest_power_factor_over_relaxation_time_1e10_W_per_m_K2_s": {"300 K": 14}, "doping_at_that_power_factor_per_cm3": {"300 K": 1e+20}, "seebeck_coefficient_at_that_power_factor_microvolt_per_K": {"300 K": 100}}, "gap_of_these_bands_eV": 0.28}, "structure": {"cell": {"a": 9.36, "c": 5.984}, "sites": [["Sn", "8c", 0.1005, 0.3005, 0], ["Ge", "2a", 0, 0, 0.4804], ["Se", "2a", 0, 0, 0.0498], ["Se", "8c", 0.099, 0.2902, 0.525]], "relaxed_in": "r²SCAN+rVV10", "starting_structure": "a calculated one from the Alexandria database"}, "ground_state": {"method": "r²SCAN+rVV10", "program": "dft", "energy_above_hull_meV_per_atom": 54, "magnetic_order": "none"}, "notes_on_the_results": {"notes": ["The undoped crystal's own electrons and holes change the coefficient by 10 μV/K or more up to 10¹⁹ per cm³ at 600 K and up to 10²⁰ at 900 K, and the second set's often at heavier doping and lower temperature too. Those values hang on the gap, and on giving electrons and holes the same relaxation time. r²SCAN usually makes a gap too narrow. HSE06 gives these bands a gap of 0.34 eV.", "The bands have a gap of 0.28 eV, against a gap of 0.44 eV without spin–orbit coupling.", "Within 0.3 eV of their top, the valence bands have maxima at a point near k = (0.49, 0.01, 0.42) (8 valleys, in one spin–orbit branch). Here k is in the reciprocal axes of the conventional cell. Valleys with a barrier of under 15 meV between them count as one. Where the coupling parts the spins, a valley that is named for a point may lie beside it.", "The highest power factor is sought among the dopings of 10¹⁷ to 10²¹ per cm³ that give the coefficient the carriers' own sign, and leave the Fermi level within 0.5 eV of the gap. At 300 K its coefficient is under 100 μV/K in size, so the carriers' own conduction of heat would leave a poor thermoelectric.", "The remaining notes are on the crystal's structure and ground state.", "In r²SCAN+rVV10, a gap as narrow as this crystal's is often half the real one, or less."]}, "run_times": {"this_property": ["r²SCAN single point, 2 runs (10 atoms): 9 s (32 k-points) and 19 s (160 k-points) on 4 vCPUs (AMD EPYC).", "r²SCAN single point with band energies, 3 runs (10 atoms, 96 k-points): from 12 s (bands at 119 k-points) to 15 s (bands at 92 k-points) on 16 vCPUs (AMD EPYC), summing to 41 s.", "r²SCAN single point with band energies, 2 runs (10 atoms, 96 k-points): 14 s (bands at 17 k-points) and 17 s (bands at 44 k-points) on 4 vCPUs (AMD EPYC).", "r²SCAN+SOC single point with band energies, 6 runs (10 atoms, 81 k-points): from 29 s (bands at 28 k-points) to 2.8 min (bands at 129 k-points) on 16 vCPUs (Intel Xeon), summing to 8.0 min.", "BoltzTraP2, band interpolation and Boltzmann transport (10 atoms, 20 bands, 670 irreducible k-points): 21 s on 4 vCPUs (Intel Xeon).", "BoltzTraP2, band interpolation and search for valleys (10 atoms, 20 bands, 670 irreducible k-points): 12 s on 4 vCPUs (Intel Xeon).", "Together these used 2.4 vCPU-hours."]}}